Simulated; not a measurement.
{"formula": "Ag2CdSiTe2Se2", "space_group": "C2", "property": "point defect", "of": {"defect": "In on Cd's site"}, "method": {"name": "DD-RSH-CAM supercell at one k-point, with the atoms held where r²SCAN+rVV10 left them after a search in PBEsol, and corrected for its size", "program": "VASP 6.6.1, with our DFT code for the band gap and the permittivities, and pydefect 0.10.1 for the correction", "known_error": "Seventeen donors' levels were 0.19 eV from measured ones on average, but the six deeper than 0.1 eV were 0.4 off and the worst 1.7."}, "notes": ["Charges from +1 to −1 were calculated, in a supercell of 48 atoms whose images lie 11.4 Å apart. There, at one mean-value k-point, away from Γ, VASP relaxed twelve defect structures with PBEsol, and then, with r²SCAN+rVV10, the best at each charge that the defect held. A relaxation stops, often at its first step in the second functional, once it is predicted to gain under 4 meV more in the first or 8 meV in the second, and that gain is counted. One that runs out of steps may have up to 50 meV left. The size correction (after Kumagai and Oba) uses a static permittivity of 10.2 to 11.5 by axis.", "VASP then ran DD-RSH-CAM on four of the defect's structures and on the perfect cell, with the atoms held. Those are the states that were stable in r²SCAN or might become so, and the hybrid hasn't tested any other charge. The valence-band top is the perfect cell's highest level, moved by r²SCAN's step from its k-point to the true top, and the gap of 1.6 eV is DD-RSH-CAM's by our DFT code. These values leave out spin–orbit coupling, which narrows the ground state's gap by 0.11 eV. DD-RSH-CAM's share of exact exchange falls from 100% at short range to 12% at long range, which is the inverse of the crystal's electronic permittivity, and is half way between at 0.4 Å.", "Only the nearest neighbours are listed, so longer bonds may be left out.", "The remaining notes are on the crystal's structure and ground state.", "r²SCAN+rVV10 puts Cu's and Ag's filled d levels too high, so such a compound's gap is typically 0.6 to 1.1 eV too narrow, and can close.", "With spin–orbit coupling a gap in r²SCAN+rVV10 is usually too narrow, so it needn't be nearer the real one than the gap without."], "structure": {"cell": {"a": 13.541, "b": 6.044, "c": 6.004, "beta": 114.75}, "sites": [["Ag", "4c", 0.2487, 0, 0.2842], ["Cd", "2a", 0, 0.533, 0], ["Si", "2b", 0, 0.051, 0.5], ["Te", "4c", 0.1277, 0.8039, 0.8387], ["Se", "4c", 0.1102, 0.253, 0.3738]], "relaxed_in": "r²SCAN+rVV10", "starting_structure": "a calculated one from the Open Quantum Materials Database"}, "values": {"host_band_gap_eV": 1.6, "stable_charges": [1, -1], "further_charges_may_be_stable": true, "transition_levels": [{"charges": "+1/-1", "above_valence_band_eV": 1.38, "below_conduction_band_eV": 0.21}]}, "ground_state": {"method": "r²SCAN+rVV10", "program": "our DFT code", "energy_above_hull_meV_per_atom": 60, "magnetic_order": "none"}, "notes_on_the_results": {"notes": ["As the Fermi level rises through the gap, the defect's charge goes from +1 to −1. (+1/−1) lies 1.38 eV above the valence-band top and 0.21 eV below the conduction-band bottom. It takes more than one electron at once, but there the charge 0 lies 0.09 eV higher, so near that a negative U isn't shown.", "Counting from the valence-band top, the study from r²SCAN+rVV10's energies, in HSE06's gap of 1.3 eV, has (+1/−1) at 1.17 eV. That puts (+1/−1) 0.16 eV below HSE06's conduction-band bottom.", "At a charge of +1, it has 2 Se at 2.66 Å and 2 Te at 2.82 Å, where Cd had 2 Se at 2.71 Å and 2 Te at 2.83 Å. At a charge of −1, it has 2 Se at 2.87 to 3.13 Å, 2 Ag at 3.02 to 3.47 Å and 2 Te at 3.14 to 3.24 Å, where Cd had 2 Se at 2.71 Å and 2 Te at 2.83 Å, and lies 1.0 Å off the site, and one Te atom has moved 0.9 Å away from the defect's site."]}, "run_times": {"this_property": ["Our DFT code, r²SCAN DFPT permittivity and Born charges with their ground state (8 atoms, 96 k-points, 320-point k-mesh for the density and further k-points of its own for the field's response): 3.1 min on 4 vCPUs (AMD EPYC 9R05).", "Our DFT code, RPA@r²SCAN dielectric matrix at one q-point with its ground state (8 atoms, 4 k-points, 931 empty bands, 150 eV screening cutoff): 25 s on 16 vCPUs (AMD EPYC).", "Our DFT code, DD-RSH-CAM single point (8 atoms, 75 k-points): 2.2 min on 16 vCPUs (Intel Xeon).", "Our DFT code, DD-RSH-CAM's screened stand-in single point with band energies (8 atoms, 75 k-points, bands at 2 k-points): 3.2 min on 16 vCPUs (AMD EPYC).", "Our DFT code, r²SCAN single point, 2 runs (8 atoms): 10 s (48 k-points) and 22 s (200 k-points) on 4 vCPUs.", "Our DFT code, r²SCAN single point with band energies, 3 runs (8 atoms, 96 k-points): from 16 s (bands at 17 k-points) to 44 s (bands at 180 k-points) on 4 vCPUs, summing to 96 s.", "Our DFT code, HSE06 single point with band energies (8 atoms, 75 k-points, bands at 2 k-points): 2.4 min on 16 vCPUs (AMD EPYC).", "Our DFT code, HSE06 single point (8 atoms, 75 k-points): 1.8 min on 16 vCPUs (AMD EPYC).", "Our DFT code, r²SCAN single point with band energies (8 atoms, 100 k-points, bands at 4 k-points): 16 s on 4 vCPUs (AMD EPYC).", "Our DFT code, r²SCAN DFPT Γ-point phonons, permittivity and Born charges with their ground state (8 atoms, 96 k-points, 648-point k-mesh for the density and further k-points of its own for the field's response): 3.2 min on 16 vCPUs (AMD EPYC).", "pydefect, finite-size charge corrections, 16 runs: 2 to 4 s each on 4 vCPUs, summing to 34 s.", "Its runs, timed or not, include those on the perfect crystal, and the semilocal search for the defect's structures."]}}